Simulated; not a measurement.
{"material": "amorphous SiO₂/largely crystalline HfO₂ with an oxide layer of 75% Ti and 25% Nb", "family": "dipole layers between amorphous silica and largely crystalline hafnia", "design": {"dopant": "Ti", "codopant": "Nb", "share": 25}, "added_cations_1e14_per_cm2": {"Nb": 1.81, "Ti": 5.44}, "method": "Learned potentials made this structure. NEP89 quenched the two films, and PET-MAD relaxed them, and then, with every mass set to 25 u, melted the middle of the stack at 5000 K, held it at 3200 K for 4.5 ps, cooled it to 1400 K in 9 ps and then to 100 K, and relaxed it. r²SCAN at 500 eV (PAW, Γ point, dipole correction) then relaxed it for up to 12 steps, towards 0.12 eV/Å. Atoms tagged 0 stayed where the potentials put them, and those tagged 2 moved as one body. The undoped stacks' and crystalline oxides' values were calculated beforehand in the DFT code, with the same PAW files. A threshold shift is the vacuum step of a blank, which is the same stack with a layer of HfO₂, less this stack's.", "check_against_measurements": "This method missed its check: for six elements, differences between mean shifts were 0.32 V off, where 0.25 was allowed and predicting no change gives 0.44. That supports a large change's direction, and not its size. The other quantities are unchecked. No measured shift was compared for Nb. Measured with Ti alone, in other stacks: about +0.25 V for 1 nm of its oxide (Maeng et al., Applied Physics Letters 96, 082905, 2010).", "limits": "There is no silicon channel, gate metal or fixed charge, and the layer was put at the interface by hand. The potentials have no explicit long-range electrostatics. PET-MAD's energies favour large dipoles more than r²SCAN's do, so it probably exaggerates differences between layers. The slab's free faces can set its gap. The melt's height is fixed by an assumed volume for each oxide, which the added thickness mostly repeats.", "note": "This is one small glass. Its step scatters from glass to glass by 0.6 to 1.2 V, depending on the layer, so only the mean of many is a prediction. A state's shares are as the DFT code divides it among the atoms, and another division would give other shares.", "zero_of_the_shifts": "The blank only adds HfO₂ to HfO₂, which should shift nothing, yet its vacuum step lies 0.26 ± 0.05 V from that of the stack with no layer, for an unknown cause. So the zero of these shifts is unsure by about that much, and those from the blank were mostly more negative than the measured ones. This layer's mean shift is negative from the blank and positive from the stack with no layer, so the calculation doesn't show which way it moves a threshold.", "threshold_shift_of_all_cells_V": {"mean": -0.107, "standard_error": 0.066, "cells": 125, "mean_from_the_stack_with_no_layer": 0.155}, "left_out_of_the_mean_because": "the gap was under 0.2 eV", "r2SCAN": {"vacuum_step_hafnia_less_silica_eV": -3.293, "slab_gap_eV": 0.047, "highest_filled_state_shares": {"O": 0.92, "Si": 0.08, "Hf": 0.0, "Ti": 0.01, "Nb": 0.0}, "lowest_empty_state_shares": {"O": 0.2, "Si": 0.0, "Hf": 0.05, "Ti": 0.75, "Nb": 0.0}, "threshold_shift_V": 1.675, "largest_force_left_eV_per_angstrom": 0.104, "dopants": {"Nb": {"effective_coordination_number": 5.43, "oxygen_bond_angstrom": 1.962, "share_of_its_oxygens_on_Si": 0.25, "share_of_its_oxygens_on_Hf": 0.67}, "Ti": {"effective_coordination_number": 4.21, "oxygen_bond_angstrom": 1.858, "share_of_its_oxygens_on_Si": 0.3, "share_of_its_oxygens_on_Hf": 0.7}}, "Si_O_Si_bridges": 40, "oxygens_on_one_Si": 16, "O_O_bonds": 0}, "structure_from_the_learned_potentials": {"cell_angstrom": [10.5, 10.5, 29.0], "elements": "O O O O O O Si Si O Si Si O Si Si O O O Si O O O O O Si O Si O O O O O O Si O O Si Si Si O Si O O O O Si O O O Si O O Si Si Si O Si O O O Si O Si O O O Si O O O Si O O O Hf O Hf O O Hf O O O O O Hf Hf O O O O O O Hf O Hf O O O O Hf O O O O O O Hf Hf Hf Hf O O Hf O O O Hf Hf O O O Hf O O O Hf Hf Hf O Hf O O O Hf Hf O O Hf O O O O O Hf Ti O Ti Nb Ti O O O O O Ti O O Nb O O O O O O Ti O O O Ti", "tags": "0100101101011100000011111000011001011101100101010000111000100011111111112112211222121222121121121111222111121211222221222121222221211211121121111111111111111111111111111", "positions_angstrom": [[6.141, 8.973, 7.315], [1.243, 1.715, 15.514], [9.391, 1.949, 9.075], [10.166, 5.298, 6.269], [1.097, 7.726, 9.83], [6.963, 2.756, 8.427], [8.354, 3.212, 9.172], [0.543, 8.723, 13.676], [1.742, 6.793, 5.497], [4.707, 10.177, 10.452], [8.683, 5.002, 6.875], [8.668, 0.267, 11.143], [6.572, 4.44, 14.316], [1.126, 4.918, 13.374], [5.403, 3.307, 6.47], [3.148, 7.397, 7.674], [1.824, 9.548, 7.998], [3.17, 6.574, 6.269], [3.683, 3.306, 8.447], [4.172, 9.455, 9.064], [6.193, 9.692, 10.949], [4.276, 2.412, 12.614], [8.576, 6.094, 11.962], [4.108, 2.602, 10.969], [3.873, 6.367, 10.36], [0.199, 6.823, 6.019], [8.494, 9.266, 6.591], [4.538, 7.1, 5.54], [6.724, 8.22, 5.02], [4.709, 1.286, 10.231], [2.708, 10.079, 14.621], [7.877, 6.436, 6.654], [0.592, 8.653, 8.585], [1.693, 4.889, 9.32], [10.077, 9.801, 9.068], [9.026, 0.406, 9.547], [9.229, 6.669, 13.292], [7.289, 10.387, 11.951], [7.638, 0.006, 8.829], [7.517, 5.022, 11.42], [7.579, 9.588, 13.326], [3.407, 5.007, 6.52], [8.854, 4.558, 8.448], [1.679, 0.87, 12.638], [5.357, 8.448, 5.958], [5.4, 5.46, 14.693], [4.016, 9.436, 6.3], [4.033, 3.524, 16.524], [8.147, 7.855, 5.809], [7.968, 3.675, 6.189], [6.979, 1.038, 6.482], [7.304, 10.127, 7.302], [2.668, 10.112, 12.937], [5.111, 5.408, 9.962], [6.647, 1.315, 12.444], [4.506, 4.257, 7.436], [0.11, 7.644, 7.421], [5.345, 5.358, 8.35], [6.849, 4.452, 12.771], [3.329, 9.028, 7.748], [9.567, 7.525, 5.041], [6.842, 2.643, 6.817], [8.112, 3.706, 10.699], [8.425, 7.187, 14.645], [1.798, 8.784, 12.672], [5.492, 1.754, 13.447], [4.962, 3.942, 10.659], [9.965, 7.973, 12.761], [6.513, 5.93, 10.561], [2.153, 3.294, 9.076], [1.254, 7.833, 17.961], [1.19, 2.465, 8.178], [10.275, 3.532, 23.979], [1.46, 6.598, 16.388], [7.133, 8.534, 16.55], [10.273, 10.223, 22.453], [5.024, 9.105, 22.166], [5.008, 8.38, 18.382], [5.045, 6.95, 19.817], [5.023, 6.383, 21.967], [5.024, 3.853, 22.157], [6.771, 3.534, 23.976], [4.603, 2.877, 19.101], [8.523, 9.108, 22.16], [5.304, 1.628, 16.393], [6.773, 4.972, 22.447], [10.276, 6.339, 23.918], [10.271, 1.09, 23.93], [4.927, 5.383, 18.494], [1.522, 9.103, 22.162], [10.278, 5.181, 20.082], [3.109, 4.981, 20.311], [1.522, 7.631, 23.55], [3.263, 0.386, 20.216], [1.416, 1.165, 19.77], [8.524, 3.858, 22.164], [0.954, 7.861, 14.988], [10.276, 7.822, 20.038], [10.292, 10.129, 14.128], [6.453, 4.009, 18.813], [5.031, 1.132, 21.969], [8.523, 6.385, 21.964], [3.27, 8.779, 23.98], [1.844, 2.887, 18.744], [3.207, 7.622, 20.145], [9.857, 9.348, 16.542], [5.14, 1.079, 19.852], [1.523, 2.384, 23.555], [8.553, 6.53, 19.816], [5.023, 7.632, 23.553], [7.506, 0.82, 15.882], [6.713, 10.395, 20.377], [10.276, 4.97, 22.447], [3.274, 6.336, 23.922], [1.528, 6.38, 21.964], [10.272, 8.78, 23.977], [3.273, 10.217, 22.452], [8.259, 9.576, 15.2], [6.773, 6.34, 23.921], [6.774, 8.781, 23.979], [8.524, 1.138, 21.969], [1.527, 6.726, 19.819], [1.525, 3.851, 22.16], [6.728, 2.96, 17.1], [3.275, 3.53, 23.977], [3.274, 4.969, 22.447], [8.522, 7.635, 23.549], [5.025, 2.386, 23.551], [3.276, 1.088, 23.922], [8.499, 1.078, 19.914], [1.519, 1.131, 21.972], [9.003, 7.457, 18.012], [1.657, 5.688, 12.089], [6.774, 10.223, 22.454], [8.502, 6.259, 16.483], [10.332, 10.422, 20.277], [1.745, 5.299, 18.202], [8.524, 2.385, 23.556], [5.779, 0.414, 18.006], [10.045, 2.397, 19.663], [6.778, 1.09, 23.929], [6.086, 2.883, 14.561], [9.535, 2.792, 17.062], [0.059, 3.952, 18.413], [8.256, 2.566, 15.897], [1.156, 0.034, 18.06], [6.59, 9.128, 18.232], [0.422, 1.659, 13.862], [3.328, 4.216, 18.711], [2.108, 5.092, 14.7], [2.546, 2.802, 10.621], [5.028, 0.748, 14.606], [10.21, 5.519, 13.872], [6.801, 5.308, 20.373], [2.044, 6.265, 10.37], [6.985, 2.413, 19.89], [8.129, 5.097, 18.218], [10.19, 9.131, 18.371], [9.153, 2.159, 14.281], [3.47, 0.912, 16.944], [3.443, 6.386, 16.462], [6.974, 7.808, 19.703], [3.864, 9.996, 11.875], [10.276, 5.449, 16.671], [2.081, 0.231, 16.24], [8.477, 10.094, 18.557], [0.907, 3.337, 13.164], [7.833, 4.56, 15.342], [3.834, 4.982, 15.498]]}, "structure_after_r2SCAN": {"cell_angstrom": [10.5, 10.5, 29.0], "elements": "O O O O O O Si Si O Si Si O Si Si O O O Si O O O O O Si O Si O O O O O O Si O O Si Si Si O Si O O O O Si O O O Si O O Si Si Si O Si O O O Si O Si O O O Si O O O Si O O O Hf O Hf O O Hf O O O O O Hf Hf O O O O O O Hf O Hf O O O O Hf O O O O O O Hf Hf Hf Hf O O Hf O O O Hf Hf O O O Hf O O O Hf Hf Hf O Hf O O O Hf Hf O O Hf O O O O O Hf Ti O Ti Nb Ti O O O O O Ti O O Nb O O O O O O Ti O O O Ti", "tags": "0100101101011100000011111000011001011101100101010000111000100011111111112112211222121222121121121111222111121211222221222121222221211211121121111111111111111111111111111", "positions_angstrom": [[6.141, 8.973, 7.315], [1.197, 1.618, 15.364], [9.391, 1.949, 9.075], [10.166, 5.298, 6.269], [1.09, 7.738, 9.834], [6.963, 2.756, 8.427], [8.358, 3.198, 9.149], [0.552, 8.651, 13.585], [1.742, 6.793, 5.497], [4.727, 10.201, 10.396], [8.683, 5.002, 6.875], [8.68, 0.268, 11.13], [6.536, 4.34, 14.267], [1.172, 4.834, 13.282], [5.403, 3.307, 6.47], [3.148, 7.397, 7.674], [1.824, 9.548, 7.998], [3.17, 6.574, 6.269], [3.683, 3.306, 8.447], [4.172, 9.455, 9.064], [6.194, 9.681, 10.889], [4.206, 2.363, 12.516], [8.675, 5.905, 11.912], [4.058, 2.619, 10.862], [3.912, 6.438, 10.361], [0.199, 6.823, 6.019], [8.494, 9.266, 6.591], [4.538, 7.1, 5.54], [6.724, 8.22, 5.02], [4.729, 1.305, 10.171], [2.681, 10.03, 14.467], [7.877, 6.436, 6.654], [0.592, 8.653, 8.585], [1.763, 4.933, 9.262], [10.077, 9.801, 9.068], [9.033, 0.414, 9.526], [9.259, 6.556, 13.23], [7.289, 10.36, 11.886], [7.638, 0.006, 8.829], [7.499, 4.958, 11.378], [7.562, 9.486, 13.219], [3.407, 5.007, 6.52], [8.854, 4.558, 8.448], [1.605, 0.792, 12.485], [5.357, 8.448, 5.958], [5.477, 5.408, 14.824], [4.016, 9.436, 6.3], [3.913, 3.425, 16.509], [8.147, 7.855, 5.809], [7.968, 3.675, 6.189], [6.979, 1.038, 6.482], [7.304, 10.127, 7.302], [2.627, 10.06, 12.794], [5.112, 5.439, 9.955], [6.626, 1.263, 12.414], [4.506, 4.257, 7.436], [0.11, 7.644, 7.421], [5.345, 5.358, 8.35], [6.756, 4.466, 12.726], [3.329, 9.028, 7.748], [9.567, 7.525, 5.041], [6.842, 2.643, 6.817], [8.063, 3.626, 10.688], [8.379, 7.026, 14.546], [1.776, 8.718, 12.542], [5.406, 1.685, 13.338], [4.916, 3.981, 10.664], [9.935, 7.898, 12.723], [6.541, 5.928, 10.542], [2.109, 3.292, 8.973], [1.146, 7.582, 17.848], [1.12, 2.547, 8.078], [10.182, 3.256, 23.818], [1.361, 6.414, 16.214], [7.051, 8.311, 16.422], [10.18, 9.947, 22.292], [4.93, 8.828, 22.005], [4.918, 8.136, 18.249], [4.938, 6.692, 19.668], [4.929, 6.106, 21.806], [4.931, 3.577, 21.996], [6.678, 3.257, 23.815], [4.525, 2.609, 18.941], [8.43, 8.832, 22.0], [5.214, 1.452, 16.282], [6.68, 4.695, 22.286], [10.182, 6.063, 23.758], [10.178, 0.813, 23.769], [4.863, 5.149, 18.354], [1.429, 8.827, 22.001], [10.19, 4.91, 19.928], [3.032, 4.742, 20.149], [1.429, 7.354, 23.389], [3.172, 0.124, 20.064], [1.334, 0.902, 19.587], [8.431, 3.582, 22.003], [1.018, 7.814, 14.899], [10.195, 7.551, 19.936], [10.289, 10.04, 14.069], [6.361, 3.764, 18.68], [4.938, 0.856, 21.808], [8.43, 6.109, 21.803], [3.177, 8.503, 23.82], [1.763, 2.633, 18.603], [3.106, 7.388, 20.003], [9.762, 9.084, 16.423], [5.05, 0.816, 19.679], [1.43, 2.108, 23.394], [8.463, 6.282, 19.677], [4.929, 7.356, 23.392], [7.459, 0.63, 15.744], [6.618, 10.125, 20.217], [10.182, 4.693, 22.286], [3.18, 6.06, 23.761], [1.434, 6.104, 21.803], [10.178, 8.504, 23.816], [3.18, 9.941, 22.291], [8.207, 9.382, 15.079], [6.679, 6.063, 23.76], [6.68, 8.505, 23.818], [8.431, 0.861, 21.808], [1.453, 6.454, 19.658], [1.432, 3.574, 21.999], [6.651, 2.758, 16.965], [3.181, 3.254, 23.816], [3.181, 4.693, 22.286], [8.429, 7.359, 23.388], [4.932, 2.109, 23.39], [3.182, 0.812, 23.761], [8.414, 0.836, 19.753], [1.426, 0.854, 21.811], [8.898, 7.25, 17.919], [1.708, 5.633, 12.034], [6.68, 9.947, 22.293], [8.38, 6.077, 16.376], [10.252, 10.151, 20.116], [1.675, 5.044, 18.016], [8.43, 2.109, 23.395], [5.695, 0.17, 17.837], [9.962, 2.131, 19.49], [6.684, 0.814, 23.768], [5.966, 2.81, 14.473], [9.48, 2.576, 16.911], [-0.003, 3.71, 18.251], [8.2, 2.367, 15.736], [1.066, -0.196, 17.89], [6.505, 8.879, 18.1], [0.369, 1.576, 13.705], [3.241, 3.947, 18.511], [2.156, 4.958, 14.613], [2.494, 2.776, 10.536], [4.955, 0.65, 14.486], [10.311, 5.502, 13.871], [6.722, 5.036, 20.243], [2.082, 6.282, 10.321], [6.889, 2.145, 19.742], [8.0, 4.898, 18.078], [10.11, 8.876, 18.248], [9.084, 2.04, 14.126], [3.372, 0.764, 16.823], [3.354, 6.307, 16.419], [6.87, 7.544, 19.578], [3.873, 10.003, 11.808], [10.168, 5.305, 16.578], [1.987, 0.104, 16.066], [8.39, 9.862, 18.415], [0.852, 3.272, 13.073], [7.842, 4.354, 15.235], [3.842, 4.924, 15.488]]}, "run_times": ["melt and quench of 2 cells with the learned potential PET-MAD, 64 runs (169 atoms): 2,472 to 5,498 s each on 4 vCPUs (AMD EPYC, Intel Xeon).", "r²SCAN relaxation, 127 runs (169 atoms): 113 to 826 s each on 16 vCPUs (AMD EPYC, Intel Xeon).", "HSE06 single point, 4 runs (169 atoms): 507 to 950 s each on 16 vCPUs (AMD EPYC, Intel Xeon)."]}